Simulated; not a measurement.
{"formula": "LiTa3O8", "space_group": "C2/c", "property": "surface energy and band edges", "of": {"face": "(0 1 0)", "termination": "2 O, with 2 O at 0.17 Å and 2 Ta at 0.44 Å beneath it as cut"}, "method": {"name": "r²SCAN on a slab, with HSE06 for the band edges that are marked so", "program": "dft", "known_error": "In our tests on ten faces, ionisation energies were on average 0.4 eV off in HSE06 and 0.8 in r²SCAN, and up to 1.1 and 1.7 too low (MgO), and seven faces' affinities 0.3 and 0.4 eV off on average, and up to 0.9 and 1.2; the surface energy is untested."}, "notes": ["The band edges are the crystal's own, and leave out the face's states in the gap.", "The cut breaks 16.8 Ta–O (2.02 to 2.27 Å) bonds per nm², for the two new faces together.", "The slab is bare and stoichiometric. A learned potential (PET-OMat) chose its cut and starting positions, from which r²SCAN relaxed it, with its middle held. A reconstruction may have been missed.", "The values leave out spin–orbit coupling.", "The remaining notes are on the crystal's structure and ground state.", "In a wide-gap oxide of Ti, V, Nb, Ta, Mo or W, the gap in r²SCAN is typically 0 to 15% below the measured edge of absorption, by our tests."], "caution": "Some of these results are doubtful; see the notes after them.", "values": {"surface_energy_J_per_m2": 1.21, "ionisation_energy_eV": 9.46, "electron_affinity_eV": 5.53, "ionisation_energy_hse06_eV": 10.28, "electron_affinity_hse06_eV": 5.3, "gap_at_face_eV": 3.54, "filled_surface_states_above_valence_top_eV": 0.39, "tensile_surface_stress_averaged_over_directions_N_per_m": -1.6, "outer_atoms_move_out_from_slab_middle_A": {"O": 0.61}}, "structure": {"cell": {"a": 9.429, "b": 11.564, "c": 5.044, "beta": 90.94}, "sites": [["Li", "4e", 0, 0.1572, 0.25], ["Ta", "4e", 0, 0.6692, 0.25], ["Ta", "8f", 0.2406, 0.0868, 0.7463], ["O", "8f", 0.1167, 0.197, 0.6048], ["O", "8f", 0.1165, 0.3219, 0.0754], ["O", "8f", 0.1325, 0.4366, 0.5818], ["O", "8f", 0.1461, 0.0491, 0.064]], "relaxed_in": "r²SCAN", "starting_structure": "a calculated one from the Materials Project", "slab": {"atoms": 72, "thickness_A": 17.3, "surface_cell": {"a": 5.04, "b": 9.43, "gamma": 89.1}}}, "ground_state": {"method": "r²SCAN", "program": "dft", "energy_above_hull_meV_per_atom": 0, "magnetic_order": "none"}, "notes_on_the_results": {"notes": ["Relaxing moves O atoms by up to 1.1 Å, so the values are of a face that has rearranged, and may no longer end as it was cut.", "Another cut of this face gives 1.2 J/m².", "The remaining notes are on the crystal's structure and ground state.", "Learned potentials relaxed some other structures of this formula and put them higher, and DFT didn't calculate them, so one may still be lower."]}, "run_times": {"this_property": ["The learned potential PET-OMat, first guess at the structure, which DFT may not use (24 atoms): 12 s on 4 vCPUs (AMD EPYC).", "The learned potential PET-OMat, screening and relaxations of candidate slabs, 4 runs: from 2.2 min (at most 128 atoms, 1 face) to 10 min (at most 128 atoms, 13 faces) on 16 vCPUs, summing to 23 min.", "r²SCAN relaxation in a fixed cell, 8 runs (cell with vacuum): from 58 s (48 atoms, 8 k-points, 6 steps) to 18 min (96 atoms, 6 k-points, 9 steps) on 16 vCPUs, summing to 48 min.", "r²SCAN single point, 10 runs (cell with vacuum): from 13 s (48 atoms, 12 k-points) to 2.2 min (144 atoms, 6 k-points) on 16 vCPUs, summing to 8.2 min.", "r²SCAN single point, 5 runs: from 12 s (24 atoms, 54 k-points) to 29 s (48 atoms, 6 k-points, cell with vacuum) on 4 vCPUs (AMD EPYC), summing to 1.7 min.", "r²SCAN single point with band energies, 4 runs (cell with vacuum): from 94 s (72 atoms, 12 k-points, bands at 22 k-points) to 6.2 min (144 atoms, 6 k-points, bands at 17 k-points) on 16 vCPUs, summing to 12 min.", "r²SCAN single point with band energies, 2 runs (24 atoms, bands at 1 k-point): 8 s (30 k-points) and 10 s (24 k-points) on 4 vCPUs (AMD EPYC).", "HSE06 single point with band energies (24 atoms, 24 k-points, bands at 3 k-points): 74 s on 16 vCPUs (AMD EPYC).", "HSE06 single point, 3 runs (48 atoms, 6 k-points, cell with vacuum): 6.4 to 8.6 min each on 16 vCPUs (AMD EPYC), summing to 22 min.", "HSE06 single point (96 atoms, 2 k-points, cell with vacuum): 8.4 min on 32 vCPUs (AMD EPYC).", "Together these used 35 vCPU-hours.", "These runs were for 4 cuts of its faces together."]}}